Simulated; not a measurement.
{"series": "Knocking atoms off bare Mo(100), then modified (added F: 8 in the cell, or 10.1 per nm²), along the normal", "what_changes": "the kicked atoms", "about": "These values are gathered from the members' own records, and the series may have further members that aren't given here. A pair of members is compared in the methods that have both. The methods disagree on it if two put it in opposite orders, each by more than any stated margin, and it's otherwise too close to tell if one is within that margin. Signs are counted likewise. A percentage is null where the mean size is within the margin. Agreement between methods doesn't show that they're right.", "quantities": [{"quantity": "the least kick that takes it off, in eV", "methods_and_checks": ["Molecular dynamics in r²SCAN in VASP, on few k-points, with each threshold found to within 3%. Where surfaces are compared, each has one site, chosen for its few bonds to the host, and beside a foreign atom if any is. It needn't be the easiest site. A group's atoms all get the same velocity, and the threshold for a recoil of just one of them could be quite different. A sample was searched again in other functionals. Three thresholds in r²SCAN were checked against electron-beam damage. A threshold's largest part is the energy to free an atom, which was checked by 24 elements' cohesive energies, without zero-point or spin–orbit terms. In r²SCAN those are a mean of 0.36 eV (6%) off, and the differences between elements 0.51 eV (25%), of which 94% have the right sign. The three thresholds meet the marks that were set beforehand, but those differences miss theirs, of 20%, so a comparison between elemental solids is rough."], "members": [{"member": "F from atom 36, with 2 bonds to Mo", "note": "Its own record lists doubts.", "r²SCAN": 5.7}, {"member": "Mo from atom 32, with 11 bonds to F and Mo", "note": "It probably has to squeeze past another atom.", "r²SCAN": 9.36}, {"member": "MoF from atom 32, with 11 bonds to F and Mo", "note": "MoF₂ leaves.", "r²SCAN": 7.47}, {"member": "MoF₂ from atom 32, with 11 bonds to Mo", "note": "Its own record lists doubts.", "r²SCAN": 7.99}]}, {"quantity": "the frozen removal energy, in eV", "methods_and_checks": ["In VASP, on few k-points. The energy to take the kicked atoms far away with every atom frozen, theirs and the slab's, as single points on the r²SCAN structure. The slab and the free atoms are each neutral, and each the lowest that a few starting spins led to. The other methods start from r²SCAN's electronic states, and only rVV10 has long-range dispersion. Nothing relaxes, so it's more than a desorption energy. It can't be measured."], "members": [{"member": "F from atom 36, with 2 bonds to Mo", "note": "Its own record lists doubts.", "r²SCAN": 5.46, "r²SCAN+rVV10": 5.56, "PBEsol": 5.74, "RPBE": 5.0}, {"member": "Mo from atom 32, with 11 bonds to F and Mo", "r²SCAN": 8.07, "r²SCAN+rVV10": 8.49, "PBEsol": 9.64, "RPBE": 7.5}, {"member": "MoF from atom 32, with 11 bonds to F and Mo", "r²SCAN": 7.86, "r²SCAN+rVV10": 8.35, "PBEsol": 9.27, "RPBE": 7.02}, {"member": "MoF₂ from atom 32, with 11 bonds to Mo", "note": "Its own record lists doubts.", "r²SCAN": 8.04, "r²SCAN+rVV10": 8.6, "PBEsol": 9.21, "RPBE": 6.89}], "agreement": {"margin": 0.1, "all methods": {"on_each_member's_sign": {"agree": 4, "disagree": 0}, "on_each_pair's_order": {"agree": 4, "disagree": 2}}, "r²SCAN+rVV10 against r²SCAN": {"on_each_member's_sign": {"agree": 4, "disagree": 0}, "on_each_pair's_order": {"agree": 5, "disagree": 0, "too_close_to_tell": 1}, "mean_difference": 0.392, "mean_absolute_difference_as_percent_of_the_mean_size": 5.3, "mean_absolute_difference_in_changes_between_members_as_percent_of_their_mean_size": 18.1}, "PBEsol against r²SCAN": {"on_each_member's_sign": {"agree": 4, "disagree": 0}, "on_each_pair's_order": {"agree": 4, "disagree": 0, "too_close_to_tell": 2}, "mean_difference": 1.11, "mean_absolute_difference_as_percent_of_the_mean_size": 15.1, "mean_absolute_difference_in_changes_between_members_as_percent_of_their_mean_size": 51.3}, "RPBE against r²SCAN": {"on_each_member's_sign": {"agree": 4, "disagree": 0}, "on_each_pair's_order": {"agree": 4, "disagree": 1, "too_close_to_tell": 1}, "mean_difference": -0.755, "mean_absolute_difference_as_percent_of_the_mean_size": 10.3, "mean_absolute_difference_in_changes_between_members_as_percent_of_their_mean_size": 29.2}}}]}